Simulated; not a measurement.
{"material": "W on AlN(000-1)", "family": "contacts to nitride semiconductors", "design": {"semiconductor": "AlN", "face": "(000-1)", "contact": "W"}, "name": "W on AlN(000-1)", "semiconductor": "AlN", "semiconductor_face": "(000-1)", "contact": "W", "contact_structure": "bcc", "contact_space_group": "Im-3m", "spin": "none, so any magnetic order is left out", "terminating_element": null, "segregated_element": null, "method": "Periodic cells of alternating semiconductor and contact, each with two interfaces and its own orientation of the contact, which takes the strain. The learned potential PET-MAD chose each cell's endings and arrangement. Our DFT code then relaxed all but the semiconductor's middle in r²SCAN (PAW, 480 eV). A barrier joins r²SCAN's Fermi level to the bulk's HSE06 band edges through the electrostatic potential in that middle, with spin–orbit coupling in the valence edge. It is the named face's, and the interface energy is the mean of that face's and the opposite one's. The interface energy is against the bulk semiconductor and the strained contact, whose strain energy is the learned potential's, at the chemical potentials given, which are in the middle of any range that is left free, and against the pure element for any added atoms. That with no reservoir has each cell at the potentials that favour it least, of those that the two crystals allow. A relaxation has settled once its forces are under 0.12 eV/Å and the next step promises under 0.03 eV, or once they are under 0.35 eV/Å and two steps have gained under 0.03 eV.", "check_against_measurements": {"summary": "This method failed its comparison with measurements on such contacts. Against published electron barriers of 13 contacts on GaN and AlN, it was 1.16 eV off (root mean square), though studies of n-type and p-type layers differ by more than that among themselves. Within one study, the difference between two contacts was 1.00 eV off, which is worse than the 0.42 eV of predicting none. AlGaN₂, BN, most compounds and interface energies are unchecked. That comparison came before the search was made to favour stoichiometric faces, and a rerun of most of its cases was still worse than predicting none. The calculated gaps of GaN and AlN are 3.15 and 5.61 eV, against a measured 3.43 (Liu et al., MRS Proceedings) and 6.02 (Physical Review B 82, 075208, 2010). So these values are this method's, and aren't known to be a real contact's.", "properties": {}}, "notes": ["on this polar face the barrier is rough, as the potential's slope in the semiconductor's middle is followed in a straight line to the face", "every interface is clean and at 0 K; the search lets the outer 3 to 4 Å of each crystal mix, which for a reactive metal can take up most or all of the contact, as that may be only 11 Å thick", "the search is short and can miss the lowest arrangement, and the barriers have no image lowering or band bending", "the k-mesh is shifted to leave out the zone's centre, so states at a band's very edge aren't sampled; a negative barrier means that the Fermi level lies in the band, and its size is rough", "VASP supplied the band edges' small steps from the k-mesh to the true extrema, and the spin–orbit shift", "in choosing the cells, any more or less N than a stoichiometric face has was priced at whichever end of the semiconductor's range of chemical potentials favours it least", "the search could add or remove outer atoms, so the element that meets the contact needn't be the one that usually ends this face"], "electron_barrier_eV": 2.44, "hole_barrier_eV": 3.17, "hse06_band_gap_eV": 5.61, "interface_energy_J_per_m2": 3.38, "interface_energy_with_no_reservoir_J_per_m2": 3.38, "values_are": "means over the cells", "cells_without_a_result": 0, "barrier_standard_error_eV": 0.19, "barrier_standard_error_is": "from these cells' scatter", "chemical_potentials_against_the_elements_eV": {"Al": -1.63, "N": -1.63, "W": 0.0}, "cells": [{"contact_face": "(110)", "contact_strains_percent": [5.0, -2.0], "area_angstrom2": 58.5, "formula": "Al63N63W48", "electron_barrier_eV": 2.5, "hole_barrier_eV": 3.1, "interface_energy_J_per_m2": 3.18, "rough_electron_barrier_at_the_opposite_face_eV": 2.78, "k_mesh": [6, 4, 1], "largest_force_eV_per_angstrom": 0.048, "relaxation_settled": true, "thickest_mixed_layer_angstrom": 0.0, "contact_atoms": 48, "contact_atoms_over_3.6_angstrom_from_the_semiconductors": 32, "structure_from_the_learned_potential": {"lattice_angstrom": [[4.659, 2.69, 0.0], [-7.765, 8.069, 0.0], [-2.807, 3.5, 36.067]], "species": ["W", "W", "W", "W", "W", "W", "W", "W", "W", "W", "W", "W", "W", "W", "W", "W", "Al", "Al", "Al", "Al", "Al", "Al", "Al", "N", "N", "N", "N", "N", "N", "N", "Al", "Al", "Al", "Al", "Al", "Al", "Al", "N", "N", "N", "N", "N", "N", "N", "Al", "Al", "Al", "Al", "Al", "Al", "Al", "N", "N", "N", "N", "N", "N", "N", "Al", "Al", "Al", "Al", "Al", "Al", "Al", "N", "N", "N", "N", "N", "N", "N", "Al", "Al", "Al", "Al", "Al", "Al", "Al", "N", "N", "N", "N", "N", "N", "N", "Al", "Al", "Al", "Al", "Al", "Al", "Al", "N", "N", "N", "N", "N", "N", "N", "Al", "Al", "Al", "Al", "Al", "Al", "Al", "N", "N", "N", "N", "N", "N", "N", "Al", "Al", "Al", "Al", "Al", "Al", "Al", "N", "N", "N", "N", "N", "N", "N", "Al", "Al", "Al", "Al", "Al", "Al", "Al", "N", "N", "N", "N", "N", "N", "N", "W", "W", "W", "W", "W", "W", "W", "W", "W", "W", "W", "W", "W", "W", "W", "W", "W", "W", "W", "W", "W", "W", "W", "W", "W", "W", "W", "W", "W", "W", "W", "W"], "cartesian_positions_angstrom": [[1.078, 2.271, -14.942], [2.406, 4.635, -14.929], [4.394, 2.602, -14.913], [-0.919, 4.306, -14.887], [-4.738, 8.316, -14.861], [0.441, 6.659, -14.843], [-1.459, 8.657, -14.817], [-2.84, 6.314, -14.81], [-0.557, 2.108, -12.807], [2.762, 2.489, -12.791], [0.76, 4.42, -12.78], [-6.371, 8.229, -12.715], [-2.589, 4.061, -12.694], [-3.107, 8.552, -12.633], [-1.239, 6.42, -12.604], [-4.51, 6.142, -12.585], [-4.706, 8.081, -10.316], [4.562, 2.689, -10.319], [-1.532, 8.097, -10.296], [1.473, 2.68, -10.298], [-3.043, 5.407, -10.265], [-1.558, 2.685, -10.265], [0.059, 5.396, -10.253], [-3.128, 8.947, -9.726], [-4.634, 6.288, -9.712], [-1.501, 6.314, -9.685], [1.492, 0.865, -9.696], [3.045, 3.568, -9.649], [-3.069, 3.623, -9.642], [-0.017, 3.603, -9.63], [-3.114, 8.962, -7.77], [-4.65, 6.282, -7.761], [-6.233, 8.954, -7.758], [-1.531, 6.289, -7.745], [3.088, 3.574, -7.736], [-3.087, 3.596, -7.726], [0.0, 3.586, -7.725], [-1.549, 8.082, -7.197], [-4.664, 8.069, -7.197], [-3.093, 5.398, -7.185], [-3.117, 10.744, -7.182], [0.011, 5.389, -7.17], [1.543, 2.671, -7.166], [-1.551, 2.681, -7.161], [-4.66, 8.07, -5.274], [-3.102, 5.386, -5.265], [-1.552, 8.075, -5.272], [-1.551, 2.686, -5.256], [0.003, 5.382, -5.259], [-0.002, -0.005, -5.268], [1.552, 2.683, -5.26], [1.551, 0.89, -4.686], [-4.659, 6.278, -4.692], [-3.108, 8.962, -4.689], [-3.104, 3.591, -4.686], [-1.551, 6.282, -4.689], [3.105, 3.582, -4.683], [0.001, 3.587, -4.683], [1.553, 0.897, -2.781], [-4.659, 6.276, -2.781], [-3.106, 8.966, -2.781], [-3.106, 3.586, -2.781], [-1.553, 6.276, -2.781], [3.106, 3.586, -2.781], [0.0, 3.586, -2.781], [-4.659, 8.069, -2.193], [-3.106, 5.38, -2.193], [-1.553, 8.069, -2.193], [-1.553, 2.69, -2.193], [0.0, 5.38, -2.193], [0.0, 0.0, -2.193], [1.553, 2.69, -2.193], [-4.659, 8.069, -0.294], [-3.106, 5.38, -0.294], [-1.553, 8.069, -0.294], [-1.553, 2.69, -0.294], [0.0, 5.38, -0.294], [0.0, 0.0, -0.294], [1.553, 2.69, -0.294], [1.553, 0.897, 0.294], [-4.659, 6.276, 0.294], [-3.106, 8.966, 0.294], [-3.106, 3.586, 0.294], [-1.553, 6.276, 0.294], [3.106, 3.586, 0.294], [0.0, 3.586, 0.294], [1.553, 0.897, 2.193], [-4.659, 6.276, 2.193], [-3.106, 8.966, 2.193], [-3.106, 3.586, 2.193], [-1.553, 6.276, 2.193], [3.106, 3.586, 2.193], [0.0, 3.586, 2.193], [-4.659, 8.069, 2.781], [-3.106, 5.38, 2.781], [-1.553, 8.069, 2.781], [-1.553, 2.69, 2.781], [0.0, 5.38, 2.781], [0.0, 0.0, 2.781], [1.553, 2.69, 2.781], [-4.658, 8.068, 4.673], [-3.108, 5.383, 4.675], [-1.554, 8.07, 4.674], [-1.55, 2.689, 4.674], [-0.0, 5.382, 4.674], [0.002, -0.004, 4.674], [1.556, 2.687, 4.672], [1.555, 0.891, 5.287], [-4.666, 6.28, 5.29], [-3.109, 8.962, 5.293], [-3.105, 3.59, 5.268], [-1.557, 6.282, 5.281], [3.11, 3.58, 5.279], [0.006, 3.584, 5.271], [-3.108, 3.591, 7.152], [0.006, 3.587, 7.155], [3.11, 3.585, 7.164], [-6.206, 8.962, 7.17], [-1.559, 6.281, 7.17], [-3.105, 8.96, 7.18], [-4.667, 6.278, 7.179], [-1.55, 2.691, 7.744], [-0.003, 5.382, 7.747], [-3.118, 5.385, 7.77], [1.562, 2.676, 7.782], [-7.755, 8.06, 7.797], [-1.558, 8.076, 7.818], [-4.656, 8.072, 7.828], [-1.546, 2.713, 9.625], [-0.007, 5.383, 9.631], [-3.122, 5.369, 9.654], [4.634, 2.712, 9.663], [1.556, 2.713, 9.663], [-4.689, 8.076, 9.704], [-1.567, 8.058, 9.707], [-3.112, 3.574, 10.176], [0.01, 3.6, 10.178], [3.114, 3.622, 10.212], [-1.57, 6.243, 10.216], [-4.652, 6.272, 10.329], [1.534, 0.888, 10.354], [-3.104, 8.972, 10.379], [-3.098, 3.464, 12.251], [0.102, 3.706, 12.256], [-1.648, 5.857, 12.307], [3.343, 4.012, 12.31], [-7.032, 7.449, 12.318], [-3.62, 7.814, 12.347], [1.998, 1.685, 12.4], [-4.917, 5.49, 12.403], [-3.972, 9.981, 14.506], [-1.464, 3.584, 14.517], [0.469, 1.573, 14.523], [-2.032, 7.962, 14.516], [1.825, 3.932, 14.523], [-0.089, 5.928, 14.528], [-5.328, 7.627, 14.518], [-3.379, 5.596, 14.54], [-1.176, 1.394, 16.752], [2.128, 1.738, 16.749], [-3.105, 3.414, 16.745], [0.188, 3.746, 16.748], [-5.052, 5.444, 16.743], [-1.742, 5.776, 16.743], [-6.996, 7.46, 16.738], [-3.698, 7.8, 16.737], [1.85, 3.912, 18.98], [0.482, 1.566, 18.988], [-0.09, 5.936, 18.951], [-1.445, 3.574, 18.964], [-2.055, 7.974, 18.957], [-3.402, 5.612, 18.949], [-3.991, 9.983, 18.986], [-5.358, 7.637, 18.972]]}, "structure_relaxed_in_r2scan": {"lattice_angstrom": [[4.659, 2.69, 0.0], [-7.765, 8.069, 0.0], [-2.791, 3.503, 36.106]], "species": ["W", "W", "W", "W", "W", "W", "W", "W", "W", "W", "W", "W", "W", "W", "W", "W", "Al", "Al", "Al", "Al", "Al", "Al", "Al", "N", "N", "N", "N", "N", "N", "N", "Al", "Al", "Al", "Al", "Al", "Al", "Al", "N", "N", "N", "N", "N", "N", "N", "Al", "Al", "Al", "Al", "Al", "Al", "Al", "N", "N", "N", "N", "N", "N", "N", "Al", "Al", "Al", "Al", "Al", "Al", "Al", "N", "N", "N", "N", "N", "N", "N", "Al", "Al", "Al", "Al", "Al", "Al", "Al", "N", "N", "N", "N", "N", "N", "N", "Al", "Al", "Al", "Al", "Al", "Al", "Al", "N", "N", "N", "N", "N", "N", "N", "Al", "Al", "Al", "Al", "Al", "Al", "Al", "N", "N", "N", "N", "N", "N", "N", "Al", "Al", "Al", "Al", "Al", "Al", "Al", "N", "N", "N", "N", "N", "N", "N", "Al", "Al", "Al", "Al", "Al", "Al", "Al", "N", "N", "N", "N", "N", "N", "N", "W", "W", "W", "W", "W", "W", "W", "W", "W", "W", "W", "W", "W", "W", "W", "W", "W", "W", "W", "W", "W", "W", "W", "W", "W", "W", "W", "W", "W", "W", "W", "W"], "cartesian_positions_angstrom": [[1.075, 2.281, -14.982], [2.41, 4.639, -14.966], [4.385, 2.618, -14.967], [-0.909, 4.309, -14.936], [-4.746, 8.34, -14.926], [0.448, 6.666, -14.908], [-1.462, 8.681, -14.892], [-2.84, 6.331, -14.887], [-0.569, 2.119, -12.844], [2.751, 2.493, -12.817], [0.743, 4.44, -12.814], [-6.381, 8.227, -12.759], [-2.595, 4.096, -12.745], [-3.111, 8.55, -12.699], [-1.24, 6.459, -12.68], [-4.507, 6.155, -12.667], [-4.702, 8.077, -10.332], [4.576, 2.682, -10.332], [-1.545, 8.096, -10.308], [1.483, 2.682, -10.307], [-3.066, 5.41, -10.279], [-1.561, 2.694, -10.281], [0.038, 5.4, -10.266], [-3.133, 8.955, -9.7], [-4.648, 6.29, -9.691], [-1.519, 6.308, -9.671], [1.498, 0.873, -9.688], [3.057, 3.576, -9.65], [-3.082, 3.621, -9.64], [-0.014, 3.604, -9.624], [-3.116, 8.962, -7.784], [-4.654, 6.282, -7.778], [-6.231, 8.954, -7.777], [-1.536, 6.287, -7.763], [3.093, 3.576, -7.757], [-3.089, 3.596, -7.748], [0.003, 3.587, -7.742], [-1.552, 8.08, -7.186], [-4.666, 8.069, -7.185], [-3.097, 5.395, -7.176], [-3.116, 10.746, -7.174], [0.009, 5.389, -7.163], [1.547, 2.673, -7.163], [-1.551, 2.683, -7.158], [-4.661, 8.07, -5.28], [-3.104, 5.386, -5.272], [-1.553, 8.074, -5.278], [-1.551, 2.686, -5.264], [0.003, 5.383, -5.266], [-0.002, -0.005, -5.275], [1.552, 2.682, -5.268], [1.551, 0.89, -4.679], [-4.659, 6.278, -4.684], [-3.108, 8.962, -4.682], [-3.103, 3.591, -4.679], [-1.551, 6.281, -4.682], [3.105, 3.582, -4.678], [0.002, 3.588, -4.678], [1.553, 0.897, -2.781], [-4.659, 6.276, -2.781], [-3.106, 8.966, -2.781], [-3.106, 3.586, -2.781], [-1.553, 6.276, -2.781], [3.106, 3.586, -2.781], [0.0, 3.586, -2.781], [-4.659, 8.069, -2.193], [-3.106, 5.38, -2.193], [-1.553, 8.069, -2.193], [-1.553, 2.69, -2.193], [0.0, 5.38, -2.193], [0.0, 0.0, -2.193], [1.553, 2.69, -2.193], [-4.659, 8.069, -0.294], [-3.106, 5.38, -0.294], [-1.553, 8.069, -0.294], [-1.553, 2.69, -0.294], [0.0, 5.38, -0.294], [0.0, 0.0, -0.294], [1.553, 2.69, -0.294], [1.553, 0.897, 0.294], [-4.659, 6.276, 0.294], [-3.106, 8.966, 0.294], [-3.106, 3.586, 0.294], [-1.553, 6.276, 0.294], [3.106, 3.586, 0.294], [0.0, 3.586, 0.294], [1.553, 0.897, 2.193], [-4.659, 6.276, 2.193], [-3.106, 8.966, 2.193], [-3.106, 3.586, 2.193], [-1.553, 6.276, 2.193], [3.106, 3.586, 2.193], [0.0, 3.586, 2.193], [-4.659, 8.069, 2.781], [-3.106, 5.38, 2.781], [-1.553, 8.069, 2.781], [-1.553, 2.69, 2.781], [0.0, 5.38, 2.781], [0.0, 0.0, 2.781], [1.553, 2.69, 2.781], [-4.661, 8.067, 4.679], [-3.111, 5.382, 4.681], [-1.557, 8.069, 4.68], [-1.551, 2.689, 4.681], [-0.002, 5.381, 4.68], [0.002, -0.003, 4.68], [1.557, 2.688, 4.679], [1.555, 0.892, 5.279], [-4.668, 6.28, 5.278], [-3.112, 8.964, 5.281], [-3.106, 3.588, 5.256], [-1.559, 6.28, 5.268], [3.112, 3.58, 5.272], [0.007, 3.584, 5.26], [-3.11, 3.589, 7.153], [0.009, 3.588, 7.157], [3.115, 3.586, 7.171], [-6.204, 8.963, 7.177], [-1.566, 6.274, 7.17], [-3.11, 8.958, 7.18], [-4.673, 6.273, 7.181], [-1.547, 2.694, 7.719], [-0.006, 5.382, 7.722], [-3.125, 5.38, 7.745], [1.566, 2.681, 7.761], [-7.751, 8.059, 7.783], [-1.568, 8.069, 7.785], [-4.658, 8.066, 7.805], [-1.536, 2.739, 9.616], [-0.002, 5.388, 9.626], [-3.136, 5.355, 9.652], [4.654, 2.717, 9.672], [1.568, 2.732, 9.663], [-4.682, 8.068, 9.709], [-1.587, 8.043, 9.693], [-3.11, 3.568, 10.148], [0.018, 3.615, 10.154], [3.138, 3.651, 10.187], [-1.583, 6.227, 10.179], [-4.685, 6.245, 10.274], [1.562, 0.917, 10.327], [-3.111, 8.97, 10.358], [-3.102, 3.474, 12.255], [0.105, 3.719, 12.255], [-1.619, 5.903, 12.277], [3.323, 3.995, 12.271], [-7.028, 7.463, 12.359], [-3.547, 7.857, 12.383], [1.979, 1.69, 12.392], [-4.86, 5.537, 12.354], [-3.977, 9.999, 14.515], [-1.452, 3.6, 14.499], [0.467, 1.589, 14.518], [-2.003, 7.985, 14.512], [1.831, 3.944, 14.518], [-0.071, 5.953, 14.521], [-5.318, 7.645, 14.518], [-3.357, 5.619, 14.526], [-1.172, 1.413, 16.731], [2.128, 1.751, 16.732], [-3.084, 3.436, 16.724], [0.2, 3.764, 16.725], [-5.018, 5.463, 16.725], [-1.715, 5.796, 16.72], [-6.985, 7.474, 16.723], [-3.673, 7.816, 16.723], [1.86, 3.933, 18.952], [0.493, 1.586, 18.962], [-0.077, 5.956, 18.93], [-1.435, 3.596, 18.941], [-2.035, 7.984, 18.943], [-3.385, 5.628, 18.932], [-3.977, 9.998, 18.965], [-5.339, 7.648, 18.958]]}}, {"contact_face": "(110)", "contact_strains_percent": [0.0, -2.0], "area_angstrom2": 41.8, "formula": "Al45N45W36", "electron_barrier_eV": 1.93, "hole_barrier_eV": 3.67, "interface_energy_J_per_m2": 3.59, "rough_electron_barrier_at_the_opposite_face_eV": 3.12, "k_mesh": [6, 4, 1], "largest_force_eV_per_angstrom": 0.033, "relaxation_settled": true, "thickest_mixed_layer_angstrom": 0.0, "contact_atoms": 36, "contact_atoms_over_3.6_angstrom_from_the_semiconductors": 24, "structure_from_the_learned_potential": {"lattice_angstrom": [[4.659, 2.69, 0.0], [-6.212, 5.38, 0.0], [0.881, -3.803, 36.439]], "species": ["W", "W", "W", "W", "W", "W", "W", "W", "W", "W", "W", "W", "Al", "Al", "Al", "Al", "Al", "N", "N", "N", "N", "N", "Al", "Al", "Al", "Al", "Al", "N", "N", "N", "N", "N", "Al", "Al", "Al", "Al", "Al", "N", "N", "N", "N", "N", "Al", "Al", "Al", "Al", "Al", "N", "N", "N", "N", "N", "Al", "Al", "Al", "Al", "Al", "N", "N", "N", "N", "N", "Al", "Al", "Al", "Al", "Al", "N", "N", "N", "N", "N", "Al", "Al", "Al", "Al", "Al", "N", "N", "N", "N", "N", "Al", "Al", "Al", "Al", "Al", "N", "N", "N", "N", "N", "Al", "Al", "Al", "Al", "Al", "N", "N", "N", "N", "N", "W", "W", "W", "W", "W", "W", "W", "W", "W", "W", "W", "W", "W", "W", "W", "W", "W", "W", "W", "W", "W", "W", "W", "W"], "cartesian_positions_angstrom": [[-1.657, 5.964, -15.145], [-3.972, 4.63, -15.14], [-1.904, 2.828, -15.123], [2.485, 2.387, -15.121], [0.429, 4.177, -15.12], [0.158, 1.048, -15.114], [-1.517, 7.498, -12.966], [0.562, 5.782, -12.939], [0.279, 2.639, -12.909], [-1.766, 4.446, -12.909], [-3.868, 6.216, -12.876], [2.627, 3.93, -12.86], [-1.561, 2.718, -10.35], [1.564, 2.676, -10.317], [-3.064, 5.362, -10.296], [0.015, 0.015, -10.261], [-0.049, 5.358, -10.255], [3.099, 3.606, -9.713], [-3.122, 3.576, -9.681], [-4.627, 6.274, -9.678], [-0.0, 3.559, -9.665], [-1.558, 6.291, -9.621], [3.1, 3.597, -7.77], [-3.108, 3.581, -7.757], [-0.001, 3.575, -7.751], [-4.646, 6.276, -7.754], [-1.556, 6.278, -7.729], [-0.002, 0.014, -7.186], [1.56, 2.689, -7.18], [-1.556, 2.688, -7.175], [0.001, 5.372, -7.173], [-3.108, 5.371, -7.166], [-3.106, 5.377, -5.263], [-1.554, 2.688, -5.268], [0.002, 5.377, -5.266], [-0.001, 0.005, -5.271], [1.556, 2.69, -5.27], [1.552, 0.897, -4.684], [-3.106, 3.584, -4.68], [-1.552, 6.278, -4.688], [3.106, 3.586, -4.682], [0.0, 3.583, -4.684], [1.553, 0.897, -2.781], [-3.106, 3.586, -2.781], [-1.553, 6.276, -2.781], [3.106, 3.586, -2.781], [0.0, 3.586, -2.781], [-3.106, 5.38, -2.193], [-1.553, 2.69, -2.193], [0.0, 5.38, -2.193], [0.0, 0.0, -2.193], [1.553, 2.69, -2.193], [-3.106, 5.38, -0.294], [-1.553, 2.69, -0.294], [0.0, 5.38, -0.294], [0.0, 0.0, -0.294], [1.553, 2.69, -0.294], [1.553, 0.897, 0.294], [-3.106, 3.586, 0.294], [-1.553, 6.276, 0.294], [3.106, 3.586, 0.294], [0.0, 3.586, 0.294], [1.553, 0.897, 2.193], [-3.106, 3.586, 2.193], [-1.553, 6.276, 2.193], [3.106, 3.586, 2.193], [0.0, 3.586, 2.193], [-3.106, 5.38, 2.781], [-1.553, 2.69, 2.781], [0.0, 5.38, 2.781], [0.0, 0.0, 2.781], [1.553, 2.69, 2.781], [-3.107, 5.38, 4.675], [-1.552, 2.689, 4.667], [0.004, 5.38, 4.666], [0.0, 0.003, 4.668], [1.553, 2.689, 4.667], [1.547, 0.901, 5.292], [-3.102, 3.581, 5.29], [-1.547, 6.279, 5.274], [3.102, 3.587, 5.287], [0.001, 3.585, 5.284], [-1.556, 6.278, 7.148], [0.006, 3.586, 7.158], [3.102, 3.587, 7.164], [-3.095, 3.588, 7.172], [1.543, 0.898, 7.178], [-3.101, 5.388, 7.748], [-0.004, 5.371, 7.789], [4.633, 2.683, 7.796], [-1.526, 2.683, 7.811], [1.551, 2.705, 7.816], [-3.105, 5.388, 9.62], [0.044, 5.416, 9.644], [-1.569, 8.053, 9.67], [-1.551, 2.716, 9.68], [1.549, 2.649, 9.684], [-3.073, 3.629, 10.155], [-4.68, 6.226, 10.164], [-1.557, 6.254, 10.309], [3.065, 3.596, 10.417], [0.044, 3.595, 10.462], [-2.955, 3.864, 12.263], [-2.469, 7.11, 12.295], [-4.812, 5.844, 12.279], [-0.625, 5.22, 12.307], [-0.773, 2.134, 12.306], [1.563, 3.537, 12.341], [1.447, 1.961, 14.517], [1.671, 5.058, 14.523], [-2.72, 5.53, 14.53], [-0.37, 6.87, 14.539], [3.796, 3.283, 14.538], [-0.679, 3.727, 14.545], [1.561, 3.509, 16.792], [-2.581, 7.098, 16.786], [-0.514, 5.3, 16.787], [-0.769, 2.164, 16.784], [-4.905, 5.748, 16.795], [-2.845, 3.958, 16.796], [1.435, 1.943, 19.052], [-2.709, 5.529, 19.058], [-0.642, 3.736, 19.054], [3.765, 3.287, 19.054], [-0.382, 6.875, 19.055], [1.685, 5.082, 19.053]]}, "structure_relaxed_in_r2scan": {"lattice_angstrom": [[4.659, 2.69, 0.0], [-6.212, 5.38, 0.0], [0.804, -3.812, 36.433]], "species": ["W", "W", "W", "W", "W", "W", "W", "W", "W", "W", "W", "W", "Al", "Al", "Al", "Al", "Al", "N", "N", "N", "N", "N", "Al", "Al", "Al", "Al", "Al", "N", "N", "N", "N", "N", "Al", "Al", "Al", "Al", "Al", "N", "N", "N", "N", "N", "Al", "Al", "Al", "Al", "Al", "N", "N", "N", "N", "N", "Al", "Al", "Al", "Al", "Al", "N", "N", "N", "N", "N", "Al", "Al", "Al", "Al", "Al", "N", "N", "N", "N", "N", "Al", "Al", "Al", "Al", "Al", "N", "N", "N", "N", "N", "Al", "Al", "Al", "Al", "Al", "N", "N", "N", "N", "N", "Al", "Al", "Al", "Al", "Al", "N", "N", "N", "N", "N", "W", "W", "W", "W", "W", "W", "W", "W", "W", "W", "W", "W", "W", "W", "W", "W", "W", "W", "W", "W", "W", "W", "W", "W"], "cartesian_positions_angstrom": [[-1.576, 5.926, -15.163], [-3.899, 4.591, -15.15], [-1.822, 2.795, -15.137], [2.558, 2.35, -15.137], [0.507, 4.14, -15.134], [0.229, 1.007, -15.135], [-1.462, 7.424, -12.954], [0.666, 5.73, -12.95], [0.358, 2.608, -12.912], [-1.691, 4.432, -12.91], [-3.821, 6.154, -12.901], [2.717, 3.875, -12.869], [-1.57, 2.714, -10.347], [1.562, 2.691, -10.305], [-3.074, 5.363, -10.293], [0.007, 0.038, -10.282], [-0.052, 5.366, -10.279], [3.098, 3.613, -9.691], [-3.124, 3.573, -9.672], [-4.633, 6.281, -9.675], [-0.013, 3.569, -9.662], [-1.56, 6.298, -9.633], [3.098, 3.6, -7.777], [-3.114, 3.582, -7.769], [-0.009, 3.579, -7.766], [-4.65, 6.279, -7.77], [-1.558, 6.284, -7.751], [-0.004, 0.015, -7.176], [1.554, 2.692, -7.175], [-1.562, 2.691, -7.166], [-0.005, 5.375, -7.167], [-3.109, 5.375, -7.166], [-3.109, 5.378, -5.271], [-1.557, 2.69, -5.272], [-0.002, 5.379, -5.272], [-0.003, 0.006, -5.276], [1.552, 2.692, -5.276], [1.551, 0.898, -4.678], [-3.109, 3.586, -4.675], [-1.555, 6.28, -4.68], [3.103, 3.587, -4.676], [-0.002, 3.586, -4.677], [1.553, 0.897, -2.781], [-3.106, 3.586, -2.781], [-1.553, 6.276, -2.781], [3.106, 3.586, -2.781], [0.0, 3.586, -2.781], [-3.106, 5.38, -2.193], [-1.553, 2.69, -2.193], [0.0, 5.38, -2.193], [0.0, 0.0, -2.193], [1.553, 2.69, -2.193], [-3.106, 5.38, -0.294], [-1.553, 2.69, -0.294], [0.0, 5.38, -0.294], [0.0, 0.0, -0.294], [1.553, 2.69, -0.294], [1.553, 0.897, 0.294], [-3.106, 3.586, 0.294], [-1.553, 6.276, 0.294], [3.106, 3.586, 0.294], [0.0, 3.586, 0.294], [1.553, 0.897, 2.193], [-3.106, 3.586, 2.193], [-1.553, 6.276, 2.193], [3.106, 3.586, 2.193], [0.0, 3.586, 2.193], [-3.106, 5.38, 2.781], [-1.553, 2.69, 2.781], [0.0, 5.38, 2.781], [0.0, 0.0, 2.781], [1.553, 2.69, 2.781], [-3.108, 5.382, 4.685], [-1.554, 2.692, 4.675], [0.004, 5.383, 4.675], [-0.0, 0.005, 4.676], [1.553, 2.69, 4.676], [1.547, 0.901, 5.282], [-3.102, 3.585, 5.28], [-1.548, 6.282, 5.263], [3.103, 3.59, 5.274], [0.0, 3.589, 5.269], [-1.556, 6.283, 7.154], [0.005, 3.591, 7.158], [3.104, 3.59, 7.168], [-3.093, 3.594, 7.182], [1.544, 0.897, 7.187], [-3.098, 5.394, 7.731], [-0.004, 5.379, 7.759], [4.634, 2.686, 7.774], [-1.527, 2.69, 7.779], [1.55, 2.704, 7.775], [-3.102, 5.388, 9.636], [0.042, 5.416, 9.639], [-1.567, 8.062, 9.682], [-1.549, 2.72, 9.678], [1.551, 2.661, 9.667], [-3.075, 3.628, 10.129], [-4.672, 6.236, 10.138], [-1.553, 6.261, 10.29], [3.068, 3.61, 10.343], [0.047, 3.607, 10.391], [-2.939, 3.846, 12.278], [-2.483, 7.032, 12.281], [-4.827, 5.786, 12.294], [-0.6, 5.195, 12.3], [-0.778, 2.09, 12.322], [1.569, 3.497, 12.32], [1.448, 1.916, 14.505], [1.667, 5.015, 14.508], [-2.714, 5.491, 14.519], [-0.375, 6.827, 14.533], [3.779, 3.239, 14.516], [-0.664, 3.682, 14.525], [1.56, 3.466, 16.776], [-2.583, 7.053, 16.776], [-0.511, 5.261, 16.772], [-0.768, 2.122, 16.768], [-4.91, 5.704, 16.782], [-2.84, 3.917, 16.789], [1.432, 1.898, 19.026], [-2.709, 5.485, 19.026], [-0.636, 3.695, 19.029], [3.76, 3.239, 19.028], [-0.382, 6.83, 19.026], [1.688, 5.039, 19.025]]}}, {"contact_face": "(211)", "contact_strains_percent": [4.0, -2.0], "area_angstrom2": 25.1, "formula": "Al27N27W18", "electron_barrier_eV": 2.85, "hole_barrier_eV": 2.76, "interface_energy_J_per_m2": 3.56, "rough_electron_barrier_at_the_opposite_face_eV": 2.5, "k_mesh": [6, 6, 1], "largest_force_eV_per_angstrom": 0.076, "relaxation_settled": true, "thickest_mixed_layer_angstrom": 0.0, "contact_atoms": 18, "contact_atoms_over_3.6_angstrom_from_the_semiconductors": 10, "structure_from_the_learned_potential": {"lattice_angstrom": [[4.659, 2.69, 0.0], [-4.659, 2.69, 0.0], [-1.602, 0.917, 34.526]], "species": ["W", "W", "W", "W", "Al", "Al", "Al", "N", "N", "N", "Al", "Al", "Al", "N", "N", "N", "Al", "Al", "Al", "N", "N", "N", "Al", "Al", "Al", "N", "N", "N", "Al", "Al", "Al", "N", "N", "N", "Al", "Al", "Al", "N", "N", "N", "Al", "Al", "Al", "N", "N", "N", "Al", "Al", "Al", "N", "N", "N", "Al", "Al", "Al", "N", "N", "N", "W", "W", "W", "W", "W", "W", "W", "W", "W", "W", "W", "W", "W", "W"], "cartesian_positions_angstrom": [[-0.141, 0.997, -13.415], [-2.476, 2.332, -13.416], [2.558, 2.123, -12.434], [0.252, 3.454, -12.255], [-1.626, 2.654, -10.372], [-0.005, 0.08, -10.365], [1.572, 2.679, -10.009], [-0.04, 3.609, -9.74], [-1.518, 0.923, -9.627], [-3.111, 3.542, -9.628], [-0.026, 3.6, -7.758], [-1.526, 0.912, -7.724], [-3.106, 3.555, -7.724], [1.545, 2.694, -7.229], [-0.0, 5.368, -7.159], [-1.543, 2.695, -7.158], [-1.548, 2.692, -5.251], [0.001, -0.005, -5.251], [1.55, 2.691, -5.279], [1.553, 0.901, -4.695], [-1.558, 0.893, -4.695], [0.005, 3.583, -4.686], [1.553, 0.897, -2.781], [-1.553, 0.897, -2.781], [0.0, 3.586, -2.781], [-1.553, 2.69, -2.193], [0.0, 0.0, -2.193], [1.553, 2.69, -2.193], [-1.553, 2.69, -0.294], [0.0, 0.0, -0.294], [1.553, 2.69, -0.294], [1.553, 0.897, 0.294], [-1.553, 0.897, 0.294], [0.0, 3.586, 0.294], [1.553, 0.897, 2.193], [-1.553, 0.897, 2.193], [0.0, 3.586, 2.193], [-1.553, 2.69, 2.781], [0.0, 0.0, 2.781], [1.553, 2.69, 2.781], [-1.551, 2.69, 4.671], [0.002, -0.001, 4.671], [1.552, 2.691, 4.686], [1.555, 0.888, 5.274], [-1.545, 0.899, 5.274], [-0.009, 3.592, 5.284], [-3.101, 3.571, 7.163], [-1.537, 0.901, 7.163], [-0.018, 3.598, 7.18], [1.55, 2.692, 7.698], [-1.557, 2.675, 7.814], [0.01, 0.012, 7.814], [1.559, 2.686, 9.538], [-1.593, 2.639, 9.726], [0.024, 0.061, 9.727], [0.009, 3.58, 10.186], [1.599, 0.982, 10.295], [3.055, 3.504, 10.297], [2.528, 2.129, 12.091], [0.219, 3.461, 12.177], [-1.714, 1.915, 13.304], [0.592, 0.529, 13.305], [-1.341, 4.362, 14.614], [1.015, 3.001, 14.663], [-0.951, 1.454, 15.869], [-3.288, 2.787, 15.869], [1.772, 2.564, 17.181], [-0.564, 3.912, 17.175], [-0.172, 0.991, 18.494], [-2.496, 2.345, 18.494], [2.568, 2.108, 19.74], [0.228, 3.458, 19.728]]}, "structure_relaxed_in_r2scan": {"lattice_angstrom": [[4.659, 2.69, 0.0], [-4.659, 2.69, 0.0], [-1.602, 0.963, 34.64]], "species": ["W", "W", "W", "W", "Al", "Al", "Al", "N", "N", "N", "Al", "Al", "Al", "N", "N", "N", "Al", "Al", "Al", "N", "N", "N", "Al", "Al", "Al", "N", "N", "N", "Al", "Al", "Al", "N", "N", "N", "Al", "Al", "Al", "N", "N", "N", "Al", "Al", "Al", "N", "N", "N", "Al", "Al", "Al", "N", "N", "N", "Al", "Al", "Al", "N", "N", "N", "W", "W", "W", "W", "W", "W", "W", "W", "W", "W", "W", "W", "W", "W"], "cartesian_positions_angstrom": [[-0.099, 0.925, -13.527], [-2.436, 2.253, -13.527], [2.548, 2.07, -12.531], [0.265, 3.403, -12.399], [-1.617, 2.695, -10.366], [-0.041, 0.052, -10.377], [1.584, 2.675, -10.112], [-0.015, 3.596, -9.728], [-1.533, 0.943, -9.631], [-3.139, 3.545, -9.636], [-0.014, 3.596, -7.786], [-1.533, 0.914, -7.748], [-3.111, 3.562, -7.75], [1.549, 2.692, -7.204], [-0.003, 5.369, -7.16], [-1.545, 2.7, -7.16], [-1.549, 2.694, -5.264], [-0.001, -0.004, -5.264], [1.55, 2.692, -5.284], [1.552, 0.9, -4.685], [-1.556, 0.896, -4.686], [0.004, 3.585, -4.677], [1.553, 0.897, -2.781], [-1.553, 0.897, -2.781], [0.0, 3.586, -2.781], [-1.553, 2.69, -2.193], [0.0, 0.0, -2.193], [1.553, 2.69, -2.193], [-1.553, 2.69, -0.294], [0.0, 0.0, -0.294], [1.553, 2.69, -0.294], [1.553, 0.897, 0.294], [-1.553, 0.897, 0.294], [0.0, 3.586, 0.294], [1.553, 0.897, 2.193], [-1.553, 0.897, 2.193], [0.0, 3.586, 2.193], [-1.553, 2.69, 2.781], [0.0, 0.0, 2.781], [1.553, 2.69, 2.781], [-1.556, 2.69, 4.677], [-0.002, 0.002, 4.677], [1.55, 2.691, 4.693], [1.552, 0.891, 5.27], [-1.549, 0.9, 5.27], [-0.012, 3.593, 5.27], [-3.107, 3.572, 7.172], [-1.542, 0.903, 7.172], [-0.023, 3.599, 7.171], [1.54, 2.697, 7.689], [-1.556, 2.682, 7.791], [0.004, 0.005, 7.792], [1.551, 2.689, 9.544], [-1.595, 2.636, 9.725], [0.026, 0.063, 9.726], [-0.005, 3.589, 10.208], [1.597, 0.975, 10.244], [3.058, 3.508, 10.244], [2.536, 2.134, 12.082], [0.31, 3.41, 12.18], [-1.652, 1.886, 13.339], [0.643, 0.482, 13.334], [-1.292, 4.33, 14.619], [1.054, 2.974, 14.681], [-0.91, 1.427, 15.889], [-3.248, 2.764, 15.888], [1.807, 2.543, 17.194], [-0.528, 3.891, 17.182], [-0.126, 0.971, 18.496], [-2.455, 2.316, 18.494], [2.593, 2.089, 19.753], [0.241, 3.448, 19.744]]}}, {"contact_face": "(110)", "contact_strains_percent": [6.1, -5.0], "area_angstrom2": 50.1, "formula": "Al54N54W42", "electron_barrier_eV": 2.47, "hole_barrier_eV": 3.14, "interface_energy_J_per_m2": 3.2, "rough_electron_barrier_at_the_opposite_face_eV": 2.79, "k_mesh": [6, 4, 1], "largest_force_eV_per_angstrom": 0.04, "relaxation_settled": true, "thickest_mixed_layer_angstrom": 0.0, "contact_atoms": 42, "contact_atoms_over_3.6_angstrom_from_the_semiconductors": 28, "structure_from_the_learned_potential": {"lattice_angstrom": [[4.659, 2.69, 0.0], [-4.659, 8.069, 0.0], [0.44, 3.792, 36.206]], "species": ["W", "W", "W", "W", "W", "W", "W", "W", "W", "W", "W", "W", "W", "W", "Al", "Al", "Al", "Al", "Al", "Al", "N", "N", "N", "N", "N", "N", "Al", "Al", "Al", "Al", "Al", "Al", "N", "N", "N", "N", "N", "N", "Al", "Al", "Al", "Al", "Al", "Al", "N", "N", "N", "N", "N", "N", "Al", "Al", "Al", "Al", "Al", "Al", "N", "N", "N", "N", "N", "N", "Al", "Al", "Al", "Al", "Al", "Al", "N", "N", "N", "N", "N", "N", "Al", "Al", "Al", "Al", "Al", "Al", "N", "N", "N", "N", "N", "N", "Al", "Al", "Al", "Al", "Al", "Al", "N", "N", "N", "N", "N", "N", "Al", "Al", "Al", "Al", "Al", "Al", "N", "N", "N", "N", "N", "N", "Al", "Al", "Al", "Al", "Al", "Al", "N", "N", "N", "N", "N", "N", "W", "W", "W", "W", "W", "W", "W", "W", "W", "W", "W", "W", "W", "W", "W", "W", "W", "W", "W", "W", "W", "W", "W", "W", "W", "W", "W", "W"], "cartesian_positions_angstrom": [[0.988, 7.497, -14.984], [-0.32, 5.18, -14.97], [-2.367, 7.124, -14.956], [-1.65, 2.871, -14.923], [-1.042, 9.431, -14.916], [1.659, 3.261, -14.884], [0.308, 0.969, -14.883], [-1.975, 5.024, -12.82], [-0.671, 7.289, -12.818], [1.356, 5.433, -12.761], [0.615, 9.57, -12.751], [-0.002, 3.119, -12.67], [-2.732, 9.178, -12.652], [3.286, 3.453, -12.616], [3.053, 5.395, -10.32], [-0.084, 5.383, -10.315], [1.568, 2.714, -10.299], [1.517, 8.06, -10.282], [-4.605, 8.085, -10.264], [-1.516, 8.071, -10.26], [-0.025, 3.57, -9.724], [3.125, 3.599, -9.715], [1.595, 0.928, -9.683], [1.499, 6.251, -9.675], [-1.59, 6.275, -9.638], [0.014, 8.99, -9.635], [-0.008, 3.583, -7.768], [3.113, 3.593, -7.761], [1.537, 6.266, -7.748], [1.57, 0.907, -7.746], [-1.56, 6.27, -7.73], [0.01, 8.97, -7.726], [1.556, 2.702, -7.195], [3.104, 5.379, -7.19], [0.008, 0.014, -7.184], [-0.007, 5.366, -7.174], [-1.549, 8.071, -7.169], [1.55, 8.056, -7.162], [1.554, 8.065, -5.258], [-1.552, 8.07, -5.26], [3.106, 5.38, -5.271], [0.0, 5.374, -5.264], [0.002, 0.005, -5.266], [1.554, 2.694, -5.272], [0.001, 8.969, -4.686], [1.553, 0.901, -4.688], [1.553, 6.271, -4.684], [-1.552, 6.275, -4.684], [3.105, 3.587, -4.69], [-0.001, 3.582, -4.687], [0.0, 8.966, -2.781], [1.553, 0.897, -2.781], [1.553, 6.276, -2.781], [-1.553, 6.276, -2.781], [3.106, 3.586, -2.781], [0.0, 3.586, -2.781], [1.553, 8.069, -2.193], [-1.553, 8.069, -2.193], [3.106, 5.38, -2.193], [0.0, 5.38, -2.193], [0.0, 0.0, -2.193], [1.553, 2.69, -2.193], [1.553, 8.069, -0.294], [-1.553, 8.069, -0.294], [3.106, 5.38, -0.294], [0.0, 5.38, -0.294], [0.0, 0.0, -0.294], [1.553, 2.69, -0.294], [0.0, 8.966, 0.294], [1.553, 0.897, 0.294], [1.553, 6.276, 0.294], [-1.553, 6.276, 0.294], [3.106, 3.586, 0.294], [0.0, 3.586, 0.294], [0.0, 8.966, 2.193], [1.553, 0.897, 2.193], [1.553, 6.276, 2.193], [-1.553, 6.276, 2.193], [3.106, 3.586, 2.193], [0.0, 3.586, 2.193], [1.553, 8.069, 2.781], [-1.553, 8.069, 2.781], [3.106, 5.38, 2.781], [0.0, 5.38, 2.781], [0.0, 0.0, 2.781], [1.553, 2.69, 2.781], [1.555, 8.068, 4.672], [-1.552, 8.07, 4.676], [3.107, 5.378, 4.671], [0.001, 5.377, 4.673], [0.0, 0.002, 4.676], [1.553, 2.691, 4.672], [0.004, 8.966, 5.275], [1.551, 0.902, 5.28], [1.555, 6.272, 5.283], [-1.55, 6.271, 5.278], [3.101, 3.59, 5.285], [-0.002, 3.583, 5.288], [0.002, 8.966, 7.161], [-1.553, 6.275, 7.164], [1.558, 6.273, 7.165], [1.548, 0.903, 7.168], [0.002, 3.582, 7.173], [3.1, 3.589, 7.172], [-1.555, 8.071, 7.747], [4.649, 2.694, 7.764], [1.558, 8.055, 7.781], [0.009, 5.371, 7.787], [1.55, 2.699, 7.809], [-1.549, 2.693, 7.818], [-1.558, 8.083, 9.628], [4.645, 2.69, 9.647], [-0.023, 5.399, 9.651], [-3.105, 5.392, 9.664], [3.079, 5.386, 9.693], [1.543, 2.687, 9.698], [-0.001, 8.967, 10.176], [-1.546, 6.302, 10.196], [-3.122, 8.944, 10.195], [3.113, 3.587, 10.317], [1.537, 6.26, 10.34], [0.002, 3.594, 10.364], [0.056, 8.974, 12.25], [-3.164, 8.657, 12.28], [-1.355, 6.616, 12.288], [0.721, 4.75, 12.308], [-0.503, 2.473, 12.345], [2.866, 2.876, 12.399], [1.973, 7.015, 12.405], [-0.889, 4.569, 14.529], [1.092, 2.64, 14.535], [0.418, 6.875, 14.544], [-2.906, 6.491, 14.546], [2.434, 4.948, 14.537], [4.433, 3.009, 14.554], [-1.568, 8.775, 14.552], [-3.234, 8.598, 16.788], [0.092, 8.975, 16.791], [-1.24, 6.667, 16.792], [-0.577, 2.453, 16.781], [2.751, 2.837, 16.788], [2.092, 7.056, 16.789], [0.759, 4.755, 16.781], [4.413, 3.032, 19.022], [-1.568, 8.787, 19.022], [-2.893, 6.473, 19.03], [2.416, 4.953, 19.041], [1.08, 2.652, 19.029], [0.433, 6.857, 19.04], [-0.903, 4.56, 19.046]]}, "structure_relaxed_in_r2scan": {"lattice_angstrom": [[4.659, 2.69, 0.0], [-4.659, 8.069, 0.0], [0.482, 3.799, 36.237]], "species": ["W", "W", "W", "W", "W", "W", "W", "W", "W", "W", "W", "W", "W", "W", "Al", "Al", "Al", "Al", "Al", "Al", "N", "N", "N", "N", "N", "N", "Al", "Al", "Al", "Al", "Al", "Al", "N", "N", "N", "N", "N", "N", "Al", "Al", "Al", "Al", "Al", "Al", "N", "N", "N", "N", "N", "N", "Al", "Al", "Al", "Al", "Al", "Al", "N", "N", "N", "N", "N", "N", "Al", "Al", "Al", "Al", "Al", "Al", "N", "N", "N", "N", "N", "N", "Al", "Al", "Al", "Al", "Al", "Al", "N", "N", "N", "N", "N", "N", "Al", "Al", "Al", "Al", "Al", "Al", "N", "N", "N", "N", "N", "N", "Al", "Al", "Al", "Al", "Al", "Al", "N", "N", "N", "N", "N", "N", "Al", "Al", "Al", "Al", "Al", "Al", "N", "N", "N", "N", "N", "N", "W", "W", "W", "W", "W", "W", "W", "W", "W", "W", "W", "W", "W", "W", "W", "W", "W", "W", "W", "W", "W", "W", "W", "W", "W", "W", "W", "W"], "cartesian_positions_angstrom": [[0.973, 7.508, -15.022], [-0.338, 5.204, -15.021], [-2.377, 7.135, -14.992], [-1.668, 2.903, -14.987], [-1.046, 9.446, -14.966], [1.649, 3.295, -14.947], [0.302, 0.998, -14.944], [-1.998, 5.037, -12.841], [-0.71, 7.313, -12.844], [1.332, 5.446, -12.789], [0.591, 9.595, -12.793], [-0.022, 3.135, -12.722], [-2.752, 9.217, -12.706], [3.264, 3.481, -12.684], [3.058, 5.393, -10.331], [-0.072, 5.375, -10.323], [1.553, 2.717, -10.306], [1.52, 8.065, -10.296], [-4.628, 8.092, -10.278], [-1.535, 8.08, -10.268], [-0.03, 3.579, -9.692], [3.111, 3.602, -9.694], [1.575, 0.926, -9.668], [1.505, 6.26, -9.67], [-1.581, 6.279, -9.635], [0.008, 8.989, -9.635], [-0.01, 3.582, -7.779], [3.11, 3.592, -7.777], [1.539, 6.266, -7.768], [1.566, 0.906, -7.763], [-1.556, 6.271, -7.749], [0.01, 8.97, -7.747], [1.555, 2.7, -7.184], [3.101, 5.378, -7.179], [0.006, 0.012, -7.176], [-0.005, 5.367, -7.167], [-1.55, 8.072, -7.166], [1.552, 8.059, -7.161], [1.554, 8.065, -5.267], [-1.552, 8.07, -5.268], [3.105, 5.378, -5.276], [0.0, 5.374, -5.27], [0.002, 0.004, -5.273], [1.553, 2.694, -5.278], [0.001, 8.969, -4.68], [1.554, 0.901, -4.682], [1.553, 6.272, -4.678], [-1.552, 6.276, -4.679], [3.106, 3.586, -4.682], [-0.001, 3.582, -4.68], [0.0, 8.966, -2.781], [1.553, 0.897, -2.781], [1.553, 6.276, -2.781], [-1.553, 6.276, -2.781], [3.106, 3.586, -2.781], [0.0, 3.586, -2.781], [1.553, 8.069, -2.193], [-1.553, 8.069, -2.193], [3.106, 5.38, -2.193], [0.0, 5.38, -2.193], [0.0, 0.0, -2.193], [1.553, 2.69, -2.193], [1.553, 8.069, -0.294], [-1.553, 8.069, -0.294], [3.106, 5.38, -0.294], [0.0, 5.38, -0.294], [0.0, 0.0, -0.294], [1.553, 2.69, -0.294], [0.0, 8.966, 0.294], [1.553, 0.897, 0.294], [1.553, 6.276, 0.294], [-1.553, 6.276, 0.294], [3.106, 3.586, 0.294], [0.0, 3.586, 0.294], [0.0, 8.966, 2.193], [1.553, 0.897, 2.193], [1.553, 6.276, 2.193], [-1.553, 6.276, 2.193], [3.106, 3.586, 2.193], [0.0, 3.586, 2.193], [1.553, 8.069, 2.781], [-1.553, 8.069, 2.781], [3.106, 5.38, 2.781], [0.0, 5.38, 2.781], [0.0, 0.0, 2.781], [1.553, 2.69, 2.781], [1.554, 8.067, 4.68], [-1.553, 8.069, 4.684], [3.103, 5.377, 4.677], [-0.001, 5.377, 4.678], [-0.003, 0.001, 4.682], [1.549, 2.689, 4.679], [0.004, 8.965, 5.265], [1.55, 0.899, 5.266], [1.553, 6.271, 5.274], [-1.55, 6.27, 5.271], [3.098, 3.588, 5.274], [-0.007, 3.584, 5.274], [0.002, 8.964, 7.166], [-1.549, 6.274, 7.17], [1.559, 6.272, 7.171], [1.542, 0.896, 7.168], [-0.004, 3.58, 7.171], [3.094, 3.584, 7.176], [-1.558, 8.07, 7.726], [4.643, 2.69, 7.74], [1.561, 8.058, 7.757], [0.012, 5.369, 7.773], [1.538, 2.692, 7.771], [-1.552, 2.689, 7.793], [-1.555, 8.099, 9.625], [4.638, 2.686, 9.648], [-0.01, 5.4, 9.662], [-3.101, 5.406, 9.661], [3.083, 5.379, 9.697], [1.518, 2.676, 9.678], [0.003, 8.972, 10.148], [-1.53, 6.318, 10.178], [-3.129, 8.942, 10.164], [3.077, 3.56, 10.243], [1.557, 6.285, 10.318], [-0.01, 3.592, 10.347], [0.073, 9.001, 12.254], [-3.142, 8.698, 12.269], [-1.353, 6.63, 12.264], [0.759, 4.782, 12.343], [-0.418, 2.533, 12.385], [2.919, 2.951, 12.333], [1.986, 7.036, 12.386], [-0.865, 4.607, 14.537], [1.138, 2.676, 14.532], [0.448, 6.908, 14.531], [-2.88, 6.524, 14.542], [2.466, 4.986, 14.544], [4.464, 3.048, 14.543], [-1.535, 8.815, 14.538], [-3.2, 8.636, 16.766], [0.125, 9.01, 16.765], [-1.214, 6.703, 16.773], [-0.535, 2.485, 16.769], [2.799, 2.869, 16.77], [2.111, 7.088, 16.771], [0.791, 4.786, 16.766], [4.442, 3.061, 19.004], [-1.54, 8.82, 19.003], [-2.864, 6.507, 19.004], [2.448, 4.982, 19.026], [1.112, 2.68, 19.017], [0.463, 6.892, 19.012], [-0.872, 4.59, 19.023]]}}], "run_times": ["structure search with the learned potential PET-MAD, 4 runs (72 to 174 atoms): 407 to 775 s each on 16 vCPUs (AMD EPYC).", "r²SCAN relaxation in our DFT code, 4 runs (72 to 174 atoms): 114 to 300 s each on 16 vCPUs (AMD EPYC).", "r²SCAN single point in our DFT code (174 atoms): 1,234 s on 16 vCPUs (AMD EPYC).", "r²SCAN single point in our DFT code, 3 runs (72 to 150 atoms): 38 to 170 s each on 16 vCPUs (AMD EPYC)."]}